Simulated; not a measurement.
{"material": "amorphous Ga₁₇Se₈₃", "family": "infrared chalcogenide glasses", "design": {"base": "Se", "second": "Ga", "second_percent": 17, "third": null, "third_percent": 0, "fourth": null, "fourth_percent": 0}, "nominal_atomic_percent": {"Ga": 17.0, "Se": 83.0}, "method": "One cell of this glass. A learned potential (a NEP) made a melt of about 100 atoms at 1400 K. The DFT code then cooled it on r²SCAN+rVV10's own forces, from 1200 to 300 K at 14 K/ps under 0.3 GPa, at Γ, with large-core PAW datasets, a cutoff of 300 eV, a smearing of 0.15 eV, steps of 10 fs and a loose convergence of the electrons. It then relaxed the atoms and the volume at 0 K, with its usual datasets. One cell's values scatter about the glass's. The load was chosen to bring six trial glasses near their measured densities when a learned potential cooled them. So fast a quench leaves more disorder than a real glass has, and the composition may really crystallise or unmix. The DFT code calculated the cells in r²SCAN+rVV10 at Γ, without spin. A cell counts as relaxed if no force is over 0.15 eV/Å. A learned potential proposes how the ions follow a strain or a field, and directions in which it slides are pinned. That can leave one cell's modulus a fifth too high. The moduli are Voigt's averages, an upper bound. Neighbours are counted within 0.4 Å of the sum of their covalent radii but not across four-membered rings, and their means are over the atoms. The mean bond length averages each kind of bond's median. The formation energy is from the elements' crystals, in the same build and at the same cutoff but on their own k-meshes, with no correction. The electrons' responses are plain r²SCAN's. ε∞ and the Born charges are by perturbation theory, on a shifted 2×2×2 mesh. The spectrum is the DFT code's, of independent electrons on a 2×2×2 mesh, with the empty bands raised by HSE06's shift. Tauc's line is fitted where α is 100,000 to 400,000 per cm. The index is at 1550 nm, from that spectrum alone. The index leaves out the defects' absorption, below the Tauc gap or under 0.25 eV in r²SCAN. From that cut up to the foot of the range of Tauc's fit, or to 0.2 eV above the cut if that is higher, ε₂ is capped by a curve of Tauc's form, (1 − cut/E)², which is scaled to meet the spectrum there, so that ε₂ falls to zero with no step. That shape is a choice. The cut, and the share of ε₂ that the cap keeps, are the whole glass's. A nearly gapless cell's index can be a fifth from the others'. In plain r²SCAN this cell's gap is 0.98 eV at Γ, but 0.90 eV on the spectrum's mesh, so a gap at Γ overstates its band gap.", "check_against_measurements": "None of these values has been checked against measurements.", "atoms_in_the_cell": {"Ga": 18, "Se": 85}, "density_g_per_cm3": 4.372, "youngs_modulus_gpa": null, "mean_coordination": 2.544, "mean_bond_length_angstrom": 2.392, "formation_energy_ev_per_atom": -0.191, "static_dielectric_constant": 11.362, "refractive_index": 2.67, "tauc_gap_ev": null, "bulk_modulus_gpa": null, "shear_modulus_gpa": null, "electronic_dielectric_constant": 7.32, "hse06_gap_between_levels_at_gamma_ev": 1.431, "failures": [], "structure_relaxed_by_dft": {"cubic_cell_side_angstrom": 14.465, "positions_angstrom": {"Ga": [[11.186, 9.089, 3.435], [1.23, 5.909, 12.977], [5.64, 1.401, 8.549], [6.519, 4.86, 4.029], [12.589, 13.302, 12.351], [3.829, 11.073, 0.869], [2.478, 11.189, 8.037], [3.121, 0.121, 0.636], [9.309, 12.154, 3.849], [4.354, 3.065, 2.586], [2.932, 14.443, 7.108], [3.047, 8.581, 10.079], [3.557, 3.661, 13.68], [6.128, 5.935, 1.101], [5.025, 7.376, 12.769], [4.448, 1.638, 5.117], [12.226, 11.708, 1.121], [0.972, 12.74, 1.657]], "Se": [[7.567, 1.096, 7.188], [4.01, 6.675, 8.952], [13.797, 6.687, 2.368], [2.747, 13.507, 9.302], [10.86, 0.923, 6.981], [7.877, 2.55, 13.393], [11.266, 4.407, 0.522], [0.951, 11.705, 6.256], [6.649, 5.01, 6.392], [2.733, 2.666, 11.63], [8.077, 5.35, 2.282], [1.654, 9.379, 3.813], [11.98, 13.861, 0.066], [11.84, 7.736, 1.576], [3.719, 2.287, 7.361], [12.18, 7.332, 6.296], [10.123, 10.759, 2.027], [13.23, 3.632, 5.16], [1.669, 6.027, 5.464], [0.809, 0.431, 0.678], [6.655, 8.129, 11.202], [8.82, 14.313, 2.879], [6.855, 13.415, 6.557], [13.535, 7.017, 10.546], [12.731, 9.99, 13.931], [2.7, 7.88, 12.468], [7.944, 13.643, 13.672], [10.361, 12.067, 11.36], [6.575, 7.323, 6.869], [4.735, 10.467, 7.758], [10.691, 3.119, 7.807], [13.64, 3.003, 2.929], [8.771, 7.952, 6.971], [13.503, 13.397, 8.9], [4.431, 5.492, 2.799], [9.285, 7.801, 4.561], [1.551, 12.167, 12.473], [4.917, 10.157, 10.112], [9.649, 0.917, 13.567], [0.56, 6.152, 7.531], [11.458, 2.687, 2.092], [6.055, 8.328, 0.386], [8.279, 6.928, 12.663], [1.317, 13.918, 5.473], [13.515, 11.101, 11.981], [9.867, 2.799, 10.007], [6.015, 3.29, 10.166], [3.774, 13.464, 12.949], [6.402, 1.575, 11.847], [2.936, 7.974, 5.277], [6.36, 2.37, 3.886], [11.043, 12.592, 5.455], [11.337, 6.532, 9.966], [11.643, 5.378, 5.085], [8.926, 11.421, 13.122], [2.226, 5.182, 8.914], [4.669, 13.645, 5.527], [13.177, 0.477, 7.178], [5.243, 11.725, 13.521], [4.725, 1.945, 0.485], [10.341, 8.627, 10.264], [1.501, 10.907, 14.446], [8.753, 11.505, 8.203], [5.591, 5.037, 13.331], [2.55, 2.206, 3.819], [5.091, 13.846, 9.729], [8.195, 4.358, 10.152], [10.751, 10.959, 7.093], [7.362, 10.985, 4.672], [13.41, 0.416, 10.81], [0.801, 3.99, 11.349], [11.713, 3.272, 12.949], [9.958, 8.561, 12.619], [9.201, 13.268, 9.696], [13.509, 6.784, 12.924], [7.424, 8.898, 3.592], [13.696, 11.934, 3.003], [7.166, 13.465, 1.521], [4.324, 9.014, 1.932], [1.218, 8.002, 1.933], [12.926, 9.187, 5.047], [13.945, 2.655, 13.058], [1.95, 4.825, 0.449], [3.398, 12.899, 2.395], [1.135, 9.701, 9.274]]}}, "notes_on_the_results": {"why_null": "Values of tauc_gap_ev that aren't known to be sound are left out. Values of youngs_modulus_gpa, bulk_modulus_gpa and shear_modulus_gpa that aren't known to be sound are left out."}, "run_times": ["melt and quench on a learned NEP in LAMMPS, and an anneal on PET-MAD-S 1.6, of which only 4 hot melts are used here, 6 runs (97 to 104 atoms): 668 to 908 s each on 4 vCPUs (AMD EPYC, Intel Xeon).", "r²SCAN+rVV10 dynamics in the DFT code, for one of a quench's four stages, 16 runs (97 to 104 atoms): 187 to 260 s each on one H100.", "r²SCAN+rVV10 relaxation, 4 runs (97 to 104 atoms): 235 to 684 s each on 8 vCPUs (Intel Xeon).", "r²SCAN optical spectrum and HSE06 levels in the DFT code, 4 runs (97 to 104 atoms): 341 to 524 s each on 16 vCPUs (Intel Xeon).", "r²SCAN+rVV10 elastic constants in the DFT code, with the ions' moves proposed by the learned potential PET-MAD-S 1.6, 4 runs (97 to 104 atoms): 179 to 290 s each on 16 vCPUs (AMD EPYC).", "r²SCAN response to a field in the DFT code, 3 runs (97 to 103 atoms): 21 to 23 s each on one H100.", "r²SCAN+rVV10 force constants in the DFT code, along moves proposed by the learned potential PET-MAD-S 1.6, 3 runs (97 to 103 atoms): 133 to 192 s each on 16 vCPUs (AMD EPYC)."]}